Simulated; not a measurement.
{"material": "amorphous Sn₅₈Ga₂₂Al₂₀ oxide", "nominal_atomic_percent": {"Al": 7.17, "Ga": 7.89, "O": 64.16, "Sn": 20.79}, "how_its_cells_were_made": "The learned potential PET-MAD-S 1.6 cooled 6 melts of about 101 atoms (starting temperature 3200 to 3700 K) at 71 to 81 K/ps, with its pressure corrected to DFT's, to 45% of their starting temperature, and then to 300 K in a few ps. VASP, in r²SCAN+rVV10 without spin, then relaxed each glass's atoms and volume at 0 K. Springs kept the hot anions from pairing. So fast a quench leaves more disorder than a real glass has, and the composition may really crystallise or unmix.", "cell": "Number 5 of 6. One cell's values scatter about the glass's.", "atoms_in_the_cell": {"Al": 7, "Ga": 9, "O": 66, "Sn": 21}, "structure": {"method": "A learned potential's quench, last relaxed in r²SCAN+rVV10 by our DFT code.", "cubic_cell_side_angstrom": 10.868, "positions_angstrom": {"Al": [[3.01, 7.77, 7.77], [2.4, 3.01, 0.16], [9.87, 8.42, 0.62], [4.73, 9.55, 3.78], [5.42, 5.45, 0.61], [1.74, 8.74, 2.33], [8.01, 6.04, 10.68]], "Ga": [[6.78, 8.33, 1.49], [10.37, 2.73, 0.99], [2.36, 0.04, 0.06], [3.08, 5.12, 9.09], [0.43, 5.83, 2.01], [6.6, 6.88, 4.53], [9.26, 5.1, 7.56], [9.2, 7.97, 3.89], [10.86, 10.13, 8.73]], "O": [[10.6, 6.34, 7.38], [1.74, 10.72, 9.21], [4.0, 0.32, 3.44], [5.34, 8.29, 4.85], [2.13, 7.2, 6.26], [10.79, 6.79, 0.51], [7.13, 1.69, 8.87], [4.45, 0.78, 9.21], [9.95, 4.71, 5.41], [2.04, 4.27, 1.29], [4.18, 8.53, 9.06], [0.74, 10.58, 4.43], [6.16, 10.62, 4.61], [10.37, 8.67, 9.73], [4.82, 5.09, 2.33], [1.58, 5.76, 3.61], [1.22, 4.93, 9.28], [8.69, 2.4, 0.3], [0.23, 9.77, 6.94], [10.84, 1.68, 2.35], [3.2, 3.27, 9.42], [8.17, 2.84, 3.07], [3.81, 1.28, 6.04], [9.22, 5.73, 9.44], [7.08, 9.76, 10.32], [3.86, 9.87, 0.4], [0.77, 2.48, 10.41], [2.16, 3.01, 3.86], [5.54, 6.06, 5.95], [5.53, 2.19, 2.67], [7.52, 5.02, 7.25], [7.21, 5.08, 4.31], [2.83, 8.87, 3.75], [6.44, 1.19, 0.53], [6.88, 2.29, 5.91], [0.0, 7.84, 4.93], [9.68, 3.32, 8.06], [1.73, 1.78, 7.34], [6.59, 8.15, 7.82], [1.64, 4.32, 6.67], [3.92, 6.23, 7.92], [8.22, 10.54, 6.73], [7.46, 7.65, 3.04], [8.03, 7.85, 5.47], [10.73, 8.61, 2.31], [3.21, 1.56, 0.74], [9.84, 1.69, 5.97], [5.7, 9.65, 2.23], [2.34, 7.43, 1.43], [7.3, 5.05, 1.14], [5.24, 3.91, 7.76], [5.4, 7.32, 0.84], [9.34, 10.25, 0.86], [1.41, 10.26, 1.46], [4.54, 3.48, 4.94], [1.99, 7.53, 9.23], [8.26, 7.66, 0.51], [10.23, 4.31, 1.86], [3.84, 5.77, 10.6], [9.79, 6.32, 3.17], [5.49, 3.59, 0.11], [2.93, 9.42, 6.89], [6.45, 5.91, 9.81], [9.08, 9.98, 3.87], [9.57, 0.59, 8.94], [5.44, 10.46, 7.2]], "Sn": [[10.51, 10.68, 2.52], [8.2, 0.56, 10.47], [1.62, 8.98, 5.39], [8.41, 1.69, 7.33], [6.73, 9.32, 6.05], [9.03, 4.52, 3.59], [3.1, 4.51, 2.95], [9.91, 10.65, 5.58], [0.16, 6.72, 9.37], [3.61, 7.78, 0.0], [7.0, 3.03, 1.48], [4.83, 0.52, 1.58], [5.31, 2.63, 9.26], [6.23, 4.18, 5.87], [3.2, 0.32, 7.71], [5.33, 1.52, 4.59], [0.76, 3.16, 8.43], [5.96, 6.23, 7.94], [0.66, 5.97, 5.55], [5.75, 9.69, 8.95], [2.63, 2.87, 5.73]]}}, "density": {"method": "The volume that VASP's r²SCAN+rVV10 gave after the learned potential's quench.", "known_error": "It was 4% from the measured density (root mean square) in 45 oxide glasses and dense films.", "g_per_cm3": 5.65}, "thermal_conductivity": {"method": "Calculated by the harmonic theory of Allen and Feldman, in r²SCAN+rVV10 without spin, by our plane-wave PAW DFT code. That relaxed the cell's atoms again at its volume, to 0.003 eV/Å, and found its force constants by perturbation theory, at 500 eV and Γ. They were interpolated to 4×4×4 wavevectors, with the long-ranged forces of the Born charges. A mode's diffusivity sums its couplings to the others by the heat flux, and we gave that sum's delta function a Gaussian's standard deviation of 1.1 meV, which is four spacings of the lower half of the modes. The modes have Bose–Einstein statistics, and the structure is frozen at every temperature. Anharmonicity, the long free paths of sound waves, any electrons' heat and a film's interfaces are left out.", "known_error": "It usually reads low, and it failed its check on films. For about 55 bulk oxide glasses at room temperature, it gave a median 0.8 of the measured value, and 0.65 to 1.1 for eight in ten. About a quarter of those were measured as diffusivities, which we multiplied by our own heat capacities. For 19 oxide and nitride films the median was 0.8 too, but that range was 0.5 to 1.6, and it predicted the changes between one laboratory's films no better than assuming none. In–Zn and In–Ga–Zn oxides read 0.45 to 0.75, and no oxide of Hf or Zr could be checked. Other temperatures are nearly unchecked, and the cold values can be much lower still, as Si₃N₄'s was at 100 K.", "at_300_k_w_per_m_k": 0.762, "along_x_y_and_z_at_300_k_w_per_m_k": [0.742, 0.767, 0.777], "by_temperature_w_per_m_k": {"100 K": 0.392, "150 K": 0.534, "200 K": 0.636, "250 K": 0.709, "300 K": 0.762, "400 K": 0.828, "500 K": 0.865, "600 K": 0.888}}, "dielectric_response": {"method": "Perturbation theory in r²SCAN+rVV10 by our DFT code, on a shifted 2×2×2 mesh, with the ions' part from the harmonic modes at Γ. One soft mode can dominate that part in a cell.", "known_error": "These weren't themselves checked against measurements. In 356 oxide cells both constants were a median 2% above those of a method in VASP, whose static constant erred by about 25% against measured oxides. That one was 1.6 to 1.8 times too high for five of nine films with much La or Zr, and only 0.4 to 0.6 of the four highest measured constants, those of Nb₂O₅, SrTa₂O₆, LaLuO₃ and a bismuth borate.", "electronic_dielectric_constant": 3.84, "static_dielectric_constant": 12.9, "mean_born_charges_e": {"Al": 2.94, "Ga": 3.06, "O": -1.99, "Sn": 3.96}}, "run_times": ["r²SCAN+rVV10 relaxation, perturbation theory with a field and Allen–Feldman sums in our DFT code (103 atoms): 488 s on 16 vCPUs (AMD EPYC)."]}